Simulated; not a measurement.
{"property": "capture of carriers at a defect's level", "host": "wurtzite ZnO", "formula": "ZnO", "space_group": "P6_3mc", "defect": "a vacancy of Zn", "symbol": "v_Zn", "level": "(-1/-2)", "series": ["Capture at the levels of v_Zn in wurtzite ZnO", "Capture at the (-1/-2) level of v_Zn in wurtzite ZnO, alone and with a neighbouring defect", "Capture at the (-1/-2) level of defects on a site of Zn in wurtzite ZnO", "Capture at the (-1/-2) level of a vacancy on a cation's site, in several hosts"], "method": "Every value is calculated by DFT, and not measured, in our plane-wave PAW DFT code. Each is under its method's name: the screened hybrid HSE06; DD-r²SCAN, which is r²SCAN with a share of 1/ε∞ = 0.229 of unscreened exact exchange; the middle-range hybrid HISS; or plain r²SCAN, whose gap is too narrow. The cell has 140 sites, on r²SCAN's lattice, with one mean-value k-point and smooth cutoffs centred on 510 eV (HSE06 and HISS) and 540 eV (DD-r²SCAN and r²SCAN). Each charge's start came from a search of many sites, shapes and spins in r²SCAN and HSE06, on an earlier build. HSE06 relaxed those starts. To find two states that a downhill path joins, one charge's structure is then given the other charge and relaxed. Each method relaxed both states at those spins, and followed each along the line through the minima, with closed shells kept unpolarised. Lower electronic states were searched for at both minima's structures, and not at the other points. The points take a looser SCF tolerance than the default, which moved a test's energy by under 0.2 meV. Where the carrier leaves its orbital on the defect, the difference of the two curves is extended as a straight line. Levels have Kumagai and Oba's correction (Phys. Rev. B 89, 195205), and count from that method's own band edges. The ions beyond the cell are added, as a second vibration that a point charge displaces, to the relaxation energies, Huang–Rhys factors, light, barriers and cross-sections. Cross-sections follow Alkauskas, Yan and Van de Walle (Phys. Rev. B 90, 075202), on each method's anharmonic curves. All take HSE06's electron–phonon coupling with the bands within 26 meV of the edge, uncorrected for the cell's charge, and a point charge's Sommerfeld factor at HSE06's harmonic mean mass. That analysis is by our own code. There is no spin–orbit coupling, dispersion term, vibrational entropy or narrowing of the gap by vibrations.", "lab_check": {"result": "This kind missed most of the marks that were set before it was compared with measurements. Only its levels passed. The figures are HSE06's, mostly for Si, Ge and GaN, and no gate oxide or silicon nitride was checked.", "levels": "Passed in HSE06 and DD-r²SCAN, and missed in the other two. 55 of 57 were found, and missed by 0.13 eV on average (10% of the gap), and by up to 0.67. DD-r²SCAN's missed by 0.13, HISS's by 0.18 and r²SCAN's by 0.28. Differences within a host missed by 0.14 eV, which is 90% of their mean size, though those over 0.2 eV had the right sign in 93% of pairs. The only three in oxides (Ga₂O₃ and ZnO) were all about 0.4 eV too shallow (34 to 71% of their depth). HSE06's gaps of GaN and AlN are 8% too narrow, and the other hybrids' 5 to 16% too wide. Oxides' gaps may be further off.", "relaxation_energies": "Missed. 20 were too large by 0.17 eV on average (53% of the measured mean), as an offset and not a factor, and the other hybrids' were larger still. In GaN about 0.07 eV of that comes from how the measured ones are defined. Changes within a host were good to 28%, and those over 0.1 eV had the right sign in 96% of pairs. Ten phonon energies were 37% too low, largely as they leave out the ions beyond the cell.", "light": "Missed. All 16 energies were too low, by 0.45 eV on average (17%; DD-r²SCAN's missed by 12% and HISS's by 11%) and by up to 1.3 in ZnO, though changes over 0.2 eV within a host all had the right sign. Ten widths in GaN were within 11% on average, but their order was unreliable.", "cross_sections": "Missed badly. 30 of 44 got a value. The 16 that release under three times their relaxation energy were off by a median factor of 10, and by up to 10⁵. The other 14 were off by a median factor of about 6,000, and by up to 10¹⁰ or more, nearly all too low, as were all 7 at attractive centres.", "barriers": "Missed. The cross-sections' own had a value for only 11, which missed by 0.02 eV on average, or as much as their size. Of the 16 classical barriers on the curves, 8 were under 0.1 eV, and the rest were 0.12 to 2.3 eV. So a high barrier or a small cross-section here doesn't show that the real capture is slow."}, "known_error": "A random sample, of 69 levels of 25 defects, was repeated in HSE06 in a cell about twice as large, at one k-point. In gaps over 2 eV the levels moved by 0.3% of the gap on average, the relaxation energies by 1.5% of their mean and the barriers by 5% of theirs. In narrower gaps those were 1.3%, 7% and 27%, the last mostly in a few cases. Cross-sections typically moved under twofold, but at worst by over 10⁵ (in Ge). By the later, fuller set of those repeats, about one in nine distances between the minima, and one in seven Huang–Rhys factors, moved by 10% or more. Searching 26 crossings in all coordinates changed their barriers by about 20% of their mean, and lowered 5 by over 0.1 eV. In a small cell, VASP's HSE06 repeated 172 sums of the two relaxation energies to 0.3% of their mean in the wider gaps, and to 0.5% in the narrower. In one more it ended in another electronic state, and was 55% higher. A barrier that rests on an extended curve is rough. Searching 61 defects again, with three times the random moves, found a lower state at 7 of their 183 stable charges (4%).", "definitions": "Q is the mass-weighted distance along the straight line from the higher charge's minimum (x = 0) to the lower's (x = 1). A charge's relaxation energy is its energy at the other's structure above its own minimum. Its phonon energy is from the cell's curvature along Q about that minimum, and its Huang–Rhys factor counts the phonons in its relaxation. A barrier on the curves is the least classical energy at which the two states meet, with the carrier at its band's edge. Tunnelling or a crossing off the line can make a real activation energy far lower, and a repulsive centre's field adds to it. Marcus's is (released − λ)²/4λ, for the mean relaxation energy λ, where the two are within twofold. A capture is inverted if it releases more than the final charge's relaxation energy. Light's energies are vertical ones, between the level and that band's edge. They're given where they lie in the gap and both charges keep the carrier on the defect, and don't show that it glows. A width is at half height, for a Gaussian. It takes one vibration along the line for all those in the cell, and so is narrower than they would give wherever soft and stiff ones both take part. A cross-section is for direct capture by many phonons alone, into one final structure, and is the coefficient over √(3kT/m), with the density-of-states mass. It leaves out capture through excited or hydrogen-like states, other vibrations, Auger capture and light, so a real one can be far larger. The carrier is taken to be in its band, though many oxides trap holes by themselves. A host's atom between the sites, with an empty site beside it, has sometimes just swung aside by about 1 Å, with its bonds whole. A small v is a vacancy.", "notes_with_values_in_HSE06_unless_they_name_another_method": ["Some of these results are doubtful; see the notes after them."], "band_gap_eV": {"HSE06": 2.54, "DD-r²SCAN": 3.35, "HISS": 3.46, "r²SCAN": 1.26}, "level_above_valence_band_eV": {"HSE06": 1.1, "DD-r²SCAN": 1.61, "HISS": 1.62, "r²SCAN": 0.58}, "distance_between_the_minima_u½Å": {"HSE06": 2.41, "DD-r²SCAN": 2.58, "HISS": 2.64, "r²SCAN": 0.76}, "longest_move_of_an_atom_Å": {"HSE06": 0.15, "DD-r²SCAN": 0.17, "HISS": 0.18, "r²SCAN": 0.07}, "part_of_each_relaxation_energy_from_ions_beyond_the_cell_eV": 0.21, "states": [{"charge": -1, "net_spin_μB": 1, "structure_in_HSE06": "A 4-fold site of Zn is empty.", "relaxation_energy_eV": {"HSE06": 0.54, "DD-r²SCAN": 0.75, "HISS": 0.91, "r²SCAN": 0.25}, "phonon_energy_meV": {"HSE06": 25, "DD-r²SCAN": 27, "HISS": 28, "r²SCAN": 25}, "Huang_Rhys_factor": {"HSE06": 16.0, "DD-r²SCAN": 23.0, "HISS": 28.0, "r²SCAN": 4.7}}, {"charge": -2, "net_spin_μB": 0, "structure_in_HSE06": "A 4-fold site of Zn is empty.", "relaxation_energy_eV": {"HSE06": 0.86, "DD-r²SCAN": 0.98, "HISS": 1.08, "r²SCAN": 0.27}, "phonon_energy_meV": {"HSE06": 32, "DD-r²SCAN": 33, "HISS": 35, "r²SCAN": 29}, "Huang_Rhys_factor": {"HSE06": 23.0, "DD-r²SCAN": 26.0, "HISS": 28.0, "r²SCAN": 5.0}}], "electron_capture": {"reaction": "v_Zn(-1) + e⁻ → v_Zn(-2)", "centre": "repulsive", "energy_released_eV": {"HSE06": 1.44, "DD-r²SCAN": 1.74, "HISS": 1.84, "r²SCAN": 0.67}, "barrier_on_the_curves_eV": {"HSE06": 0.08}, "Marcus's_barrier_eV": {"HSE06": 0.2, "DD-r²SCAN": 0.22, "HISS": 0.18, "r²SCAN": 0.17}, "emitted_light_eV": {"HSE06": 0.58, "DD-r²SCAN": 0.76, "HISS": 0.76, "r²SCAN": 0.41}, "its_width_at_0_K_eV": {"HSE06": 0.45, "DD-r²SCAN": 0.47, "HISS": 0.49, "r²SCAN": 0.3}, "absorbed_light_that_frees_the_carrier_eV": {"HSE06": 1.98, "DD-r²SCAN": 2.49, "HISS": 2.75, "r²SCAN": 0.93}, "direct_multiphonon_cross_section_at_300_K_cm²": {"HSE06": 4.6e-19, "DD-r²SCAN": 1.5e-19, "HISS": 1.8e-19, "r²SCAN": 1.9e-19}, "its_range_among_the_hybrids_in_decades": 0.5, "in_HSE06": {"coupling_eV_per_u½Å": 0.021, "coupling_taken_at": "v_Zn(-1)", "Sommerfeld_factor_at_300_K": 0.017, "coefficient_at_300_K_cm³_per_s": 1.1e-11, "cross_section_cm²": {"150 K": 4.9e-20, "450 K": 1.4e-18}, "its_activation_energy_near_300_K_eV": 0.08}}, "hole_capture": {"reaction": "v_Zn(-2) + h⁺ → v_Zn(-1)", "centre": "attractive", "energy_released_eV": {"HSE06": 1.1, "DD-r²SCAN": 1.61, "HISS": 1.62, "r²SCAN": 0.58}, "barrier_rests_on_an_extended_curve_in": "HSE06, DD-r²SCAN, HISS and r²SCAN", "Marcus's_barrier_eV": {"HSE06": 0.06, "DD-r²SCAN": 0.16, "HISS": 0.1, "r²SCAN": 0.1}, "emitted_light_eV": {"HSE06": 0.57, "DD-r²SCAN": 0.86, "HISS": 0.71, "r²SCAN": 0.33}, "its_width_at_0_K_eV": {"HISS": 0.42}, "absorbed_light_that_frees_the_carrier_eV": {"HSE06": 1.96, "DD-r²SCAN": 2.59, "HISS": 2.71, "r²SCAN": 0.85}, "doubts_on_the_cross_section": "With the coupling at v_Zn(-2) instead, HSE06 gives 3.7e-15 cm², though that coupling may be another orbital's. A value over 2.5e-14 cm² passes what s-wave scattering allows at 300 K, so it only shows that the capture is very fast.", "direct_multiphonon_cross_section_at_300_K_cm²": {"HSE06": 6.1e-14, "DD-r²SCAN": 3.5e-15, "HISS": 2e-14, "r²SCAN": 3.1e-14}, "its_range_among_the_hybrids_in_decades": 1.2, "in_HSE06": {"coupling_eV_per_u½Å": 0.049, "coupling_taken_at": "v_Zn(-1)", "Sommerfeld_factor_at_300_K": 30.0, "coefficient_at_300_K_cm³_per_s": 5.4e-07, "cross_section_cm²": {"150 K": 6.4e-14, "450 K": 7.4e-14}, "its_activation_energy_near_300_K_eV": 0.01}}, "agreement_between_methods": {"the_level_lies": {"in the gap's lower half": "HSE06, DD-r²SCAN, HISS and r²SCAN"}, "the_lower_barrier_on_the_curves_is": {"the electron's": "HSE06, DD-r²SCAN and HISS", "neither, within 0.05 eV or both too high": "r²SCAN"}, "the_electron's_capture_is": {"inverted": "HSE06, DD-r²SCAN, HISS and r²SCAN"}, "the_hole's_capture_is": {"inverted": "HSE06, DD-r²SCAN, HISS and r²SCAN"}, "range_of_λ_among_the_hybrids_as_percent_of_its_mean": 35}, "atoms_in_HSE06": {"orbital_that_takes_the_carrier": "By Löwdin's projections at x = 0.5 and one k-point, which can make like atoms differ, it has 67% on O4 (mostly p), and 4% on the half of the atoms that is furthest from the defect.", "bonds_and_near_distances_that_change_most_Å_from_-1_to_-2": ["O2–O3 3.544 → 3.675", "O1–O3 3.536 → 3.665", "O4–Zn3 2.001 → 1.877", "Zn2–O4 2.000 → 1.877", "Zn1–O4 2.006 → 1.883", "O2–O1 3.513 → 3.597", "Zn3–O7 1.964 → 2.020", "Zn2–O6 1.963 → 2.020", "Zn1–O5 1.961 → 2.014"], "shortest_distances_between_a_vacancy's_neighbours_Å": ["O–O 3.51 → 3.60 (3.24 in the perfect crystal)", "O–O 3.57 → 3.58 (3.24 in the perfect crystal)", "O–O 3.58 → 3.60 (3.24 in the perfect crystal)", "O–O 3.54 → 3.67 (3.21 in the perfect crystal)", "O–O 3.54 → 3.67 (3.21 in the perfect crystal)", "O–O 3.61 → 3.66 (3.21 in the perfect crystal)"], "columns": "atom | place at x = 0, in Å from the defect's middle | move to x = 1, in Å | moments at x = 0 and 1, in μB | Bader charges likewise", "nearest_atoms": ["O1 | -1.73 1.03 -0.67 | -0.05 0.02 -0.01 | 0.01 0.00 | -1.28 -1.29", "O2 | 0.02 -2.02 -0.69 | -0.01 -0.06 -0.01 | 0.01 0.00 | -1.28 -1.29", "O3 | 0.03 0.01 2.22 | -0.02 -0.01 0.12 | 0.01 0.00 | -1.29 -1.30", "O4 | 1.84 1.07 -0.72 | -0.04 -0.02 0.04 | 0.81 0.00 | -0.78 -1.29", "Zn1 | 1.57 0.91 -2.70 | 0.01 0.01 0.15 | 0.02 0.00 | 1.32 1.30", "Zn2 | 3.30 -0.07 0.04 | -0.10 0.07 -0.05 | 0.02 0.00 | 1.32 1.30", "Zn3 | 1.59 2.90 0.05 | 0.02 -0.12 -0.05 | 0.02 0.00 | 1.32 1.30", "O5 | 1.61 2.80 -3.23 | 0.00 0.01 -0.02 | 0.01 0.00 | -1.31 -1.31", "O6 | 4.84 0.93 -0.63 | 0.04 0.00 0.01 | 0.03 0.00 | -1.30 -1.31", "O7 | 3.23 3.73 -0.62 | 0.02 0.05 0.01 | 0.03 0.00 | -1.30 -1.31"]}, "curves_in_HSE06": {"columns": "x | Q in u½Å | the cell's energy in eV above its own minimum, of v_Zn(-1) | of v_Zn(-2). Brackets mark a point that the curve leaves out, as one charge's electrons are changing their state there or before it, and a dash one that wasn't obtained.", "points": ["-2.46 | -5.92 | 2.586 | 5.999", "-1.78 | -4.29 | 1.389 | 4.218", "-1.16 | -2.78 | 0.596 | 2.710", "-0.58 | -1.39 | 0.148 | 1.532", "0.00 | 0.00 | 0.000 | 0.653", "0.25 | 0.60 | 0.027 | 0.376", "0.50 | 1.20 | 0.103 | 0.172", "0.75 | 1.81 | 0.215 | 0.044", "1.00 | 2.41 | (0.328) | 0.000", "1.45 | 3.49 | (0.534) | 0.153", "1.88 | 4.53 | – | 0.618", "2.30 | 5.55 | – | 1.420", "2.73 | 6.57 | – | 2.624"]}, "host_crystal": {"primitive_cell_Å": ["3.2354 0.0000 0.0000", "-1.6177 2.8020 0.0000", "0.0000 0.0000 5.2115"], "supercell_matrix": [[2, 4, -1], [1, -3, -1], [-4, -3, -1]], "nearest_image_Å": 12.4, "means_over_directions_in_r²SCAN": {"optical_permittivity": 4.36, "static_permittivity": 9.08, "mean_longitudinal_optical_phonon_meV": 70}, "masses_of_one_band_and_valley_in_HSE06": {"electron": {"density_of_states": 0.25, "harmonic_mean": 0.25}, "hole": {"density_of_states": 1.7, "harmonic_mean": 0.7}}}, "notes_on_the_results": {"notes_with_values_in_HSE06_unless_they_name_another_method": ["In HSE06 and DD-r²SCAN the carrier changes its orbital on the defect between the minima. The curves keep to one orbital, so barriers beyond that change are less sure."]}, "run_times": ["HSE06 relaxation and search for lower electronic states in our DFT code, 2 runs (139 atoms): 25 s each on one H200.", "HSE06 relaxation and search for lower electronic states in our DFT code (139 atoms): 21 s on one H100.", "HSE06 in our DFT code: both charges' relaxations, the points of both curves, and the searches for lower electronic states (139 atoms): 142 s on one H200.", "HSE06 relaxation of the perfect supercell, and band edges in the primitive cell, in our DFT code (140 atoms): 13 s on one H200.", "HSE06 electron–phonon couplings with the band edges in our DFT code (139 atoms): 95 s on one H200.", "DD-r²SCAN in our DFT code: both charges' relaxations, the points of both curves, and the searches for lower electronic states (139 atoms): 226 s on one H200.", "DD-r²SCAN relaxation of the perfect supercell, and band edges in the primitive cell, in our DFT code (140 atoms): 17 s on one H200.", "HISS in our DFT code: both charges' relaxations, the points of both curves, and the searches for lower electronic states (139 atoms): 196 s on one H200.", "HISS relaxation of the perfect supercell, and band edges in the primitive cell, in our DFT code (140 atoms): 26 s on one H200.", "r²SCAN in our DFT code: both charges' relaxations, the points of both curves, and the searches for lower electronic states (139 atoms): 542 s on 32 vCPUs (AMD EPYC).", "r²SCAN relaxation of the perfect supercell, and band edges in the primitive cell, in our DFT code (140 atoms): 12 s on 32 vCPUs (AMD EPYC)."]}